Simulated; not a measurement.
{"formula": "CdCON2H4Cl2", "space_group": "P-1", "property": "point defect", "of": {"defect": "H vacancy", "site": ["H", "2i", 0.3698, 0.964, 0.8697]}, "method": {"name": "r²SCAN+rVV10 supercell at one k-point, searched from several starting structures in PBEsol, corrected for its size, and set against HSE06's band edges", "program": "VASP 6.6.1, with our DFT code for the band edges and the permittivity, and pydefect 0.10.1 for the correction"}, "notes": ["The remaining notes are on the crystal's structure and ground state.", "The gap in r²SCAN+rVV10 is typically 20 to 30% too narrow, by our tests."], "caution": "Some of these results are doubtful; see the notes after them.", "structure": {"cell": {"a": 3.739, "b": 8.072, "c": 9.648, "alpha": 76.63, "beta": 85.81, "gamma": 83.45}, "sites": [["Cd", "2i", 0.2633, 0.3823, 0.1828], ["C", "2i", 0.3221, 0.9713, 0.3135], ["O", "2i", 0.2145, 0.1228, 0.3245], ["N", "2i", 0.2288, 0.8386, 0.4151], ["N", "2i", 0.4802, 0.0613, 0.8011], ["H", "2i", 0.0828, 0.8579, 0.5041], ["H", "2i", 0.3343, 0.7182, 0.4134], ["H", "2i", 0.3727, 0.182, 0.801], ["H", "2i", 0.3698, 0.964, 0.8697], ["Cl", "2i", 0.19, 0.695, 0.9894], ["Cl", "2i", 0.2933, 0.5015, 0.6816]], "relaxed_in": "r²SCAN+rVV10", "starting_structure": "a measured one from the Crystallography Open Database"}, "values": {"stable_charges": null, "transition_levels": null, "formation_energy_with_fermi_level_at_valence_band_top_eV": null, "formation_energy_with_fermi_level_in_mid_gap_eV": null}, "ground_state": {"method": "r²SCAN+rVV10", "program": "our DFT code", "energy_above_hull_meV_per_atom": 11, "magnetic_order": "none"}, "notes_on_the_results": {"notes": ["Charges from +1 to −1 were calculated, in a supercell of 88 atoms whose images lie 10.4 Å apart. There, at one mean-value k-point, away from Γ, VASP relaxed six defect structures with PBEsol, and then, with r²SCAN+rVV10, the best at each charge that the defect held. A relaxation stops, often at its first step in the second functional, once it is predicted to gain under 4 meV more in the first or 8 meV in the second, and that gain is counted. One that runs out of steps may have up to 50 meV left. The size correction (after Kumagai and Oba) uses a static permittivity of 4.6 to 6.9 by axis. Of three sites it is on the one that is lowest at a charge of −1, by 0.64 and 0.85 eV in PBEsol. Its other charges were started only there, and on another site its levels may differ. Of the four sites that H has, only three were calculated.", "The band edges are HSE06's, by our DFT code, 5.3 eV apart. Aligned by the mean electrostatic potential, HSE06's valence-band top lies 0.66 eV below r²SCAN+rVV10's, and its conduction-band bottom 0.32 eV above r²SCAN+rVV10's, whose gap is 4.28 eV with the supercell's settings. Unless it is said below, a deep level stays put while those edges move, so its depth changes by that edge's shift.", "The defect's levels aren't settled, since at a charge of +1 a run didn't finish or didn't settle.", "The study goes on without counting those runs of the defect, so none of the numbers below is settled. That leaves no calculated state at a charge of +1, though one there may be stable. It may lie far lower, so any formation energy below may be far too high, and any charge beyond those that were calculated is a guess. As the Fermi level rises through the gap, the defect's charge goes from 0 to −1. (0/−1) lies 2.09 eV above the valence-band top and 3.16 eV below the conduction-band bottom. A missing state could only deepen the acceptor level.", "At a charge of −1, its nearest N (at first 1.01 Å away) moves about 0.1 Å outwards. At a charge of 0, with one unpaired electron and 68% of the atoms' spin on one N, its nearest N (at first 1.01 Å away) moves by under 0.05 Å on average.", "Formation energy, not settled: 1.68 eV with the Fermi level in mid-gap (2.22 eV at the valence-band top and −0.95 eV at the conduction-band bottom), with a chemical potential, counted from the element at 0 K, of −0.63 eV for H, in equilibrium with solid NH₄Cl from the Materials Project, solid Cd(NH₃)₂Cl₂ from the Materials Project and solid NH₄CdCl₃ from the Materials Project. By these energies the crystal can't form from Cl₂, H₂, N₂ and O₂ at 1000 K and 1 bar (−1.20 eV for Cl, −0.71 eV for H, −1.03 eV for N and −1.10 eV for O), so, of the growths that its competing phases allow, the one that needs the least of those gases is taken, whether or not it is the best. Where the energy is below zero, the defect would form until it had moved the Fermi level. These energies put the crystal 8 meV per atom above its competing phases of other formulas, which is within the functional's error, so it is taken as level with them, which narrows the chemical potentials' range or fixes them.", "At a charge of 0 the defect can capture an electron from the conduction-band bottom, which frees 3.16 eV. Its luminescence isn't settled, since its levels aren't, so these numbers are only for information. The atoms then move, by 7.5 amu^½ Å in mass-weighted distance, and give 1.41 eV to phonons, so the emission peaks at 1.75 eV. Of that relaxation, 0.36 eV is the correction for the cell's size, mostly for the ions' polarisation beyond it. The motion and its forces are only those within the cell. By the forces that set off that motion, the phonons' mean energy is 111 meV, and so the Huang–Rhys factor is 13. That makes the band 0.93 eV wide at half its height in the cold, and 0.94 eV at 300 K. The two states' parabolas cross 0.54 eV up, which is the classical barrier to capture without light. Any error in HSE06's gap passes into these energies.", "At a charge of +1 at least one starting structure didn't settle, or rearranged the whole cell, and is left out."], "on_the_method": {"known_error": "This sort of defect wasn't checked systematically, but donors' levels deeper than 0.1 eV were 0.4 eV from measured ones on average, and anion vacancies' 0.6 eV; formation energies were 0.5 eV off for Schottky and Frenkel pairs, nearly all in halides, and a like calculation of neutral oxygen vacancies was 0.8 eV off."}}, "run_times": {"this_property": ["Our DFT code, r²SCAN single point (22 atoms, 36 k-points): 17 s on 4 vCPUs (AMD EPYC).", "Our DFT code, r²SCAN single point (22 atoms, 144 k-points): 12 s on 16 vCPUs (AMD EPYC).", "Our DFT code, r²SCAN single point with band energies, 2 runs (22 atoms, 36 k-points): 7 s (bands at 29 k-points) and 14 s (bands at 131 k-points) on 16 vCPUs (AMD EPYC).", "Our DFT code, HSE06 single point with band energies (22 atoms, 20 k-points, bands at 2 k-points): 46 s on 16 vCPUs (AMD EPYC).", "Our DFT code, r²SCAN single point with band energies (22 atoms, 96 k-points, bands at 4 k-points): 9 s on 16 vCPUs (AMD EPYC).", "Our DFT code, r²SCAN DFPT Γ-point phonons, permittivity and Born charges with their ground state (22 atoms, 36 k-points, further k-points of its own for the field's response): 41 s on 16 vCPUs (AMD EPYC).", "pydefect, finite-size charge corrections, 7 runs: 2 to 3 s each on 4 vCPUs, summing to 15 s.", "Its runs, timed or not, include those on the perfect crystal, and any on an element, but not those behind its hull of competing phases."]}}